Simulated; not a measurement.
{"formula": "SrPd4Ag8", "space_group": "I4/mmm", "property": "relaxed structure and formation energy", "method": {"name": "r²SCAN", "program": "dft", "known_error": "On alloys and other crystals with few anions or none in our tests, it missed measured formation enthalpies by 0.05 eV per atom and volumes by 1.5% on average. Its competing phases and elements may have used any of our builds. Put on one zero, their energies agreed within 0.13 meV per atom in nine of ten, but about one magnetic run in fifty ended in another state."}, "notes": ["A learned potential took the relaxation's first steps, and DFT finished it. No distortion of lower symmetry was looked for, except any that an order of spins or orbitals brings, so the crystal may be unstable against one.", "The hull is built from a list of measured and predicted phases of these elements, in the same method. Most of those were relaxed by a learned potential and then loosely by DFT, which in a few left the potential's cell as it was.", "In our tests the cohesive energies of 22 transition metals missed by 0.4 eV per atom on average, and a compound carries its elements' errors in proportion.", "The states at the Fermi level are averaged over about 0.1 eV.", "A label such as Ag1 counts that element's sites, in the structure's order.", "The formation energy is relative to fcc Sr (ferromagnetic in r²SCAN, unlike the real metal; the moments lower that metal by about 8 meV per Sr atom), fcc Pd (ferromagnetic in r²SCAN, unlike the real metal; the moments lower that metal by about 10 meV per Pd atom) and fcc Ag.", "Our list of phases has no other structure of this formula, so none was compared."], "values": {"formation_energy_eV_per_atom": -0.185, "energy_above_hull_meV_per_atom": 20, "cohesive_energy_eV_per_atom": 3.35, "band_gap_eV": 0.0, "states_at_fermi_level_per_eV_per_atom": 0.28, "unenhanced_sommerfeld_coefficient_mJ_per_K2_per_mol_of_atoms": 0.65, "density_g_per_cm3": 9.59, "volume_Å3_per_atom": 18.33, "magnetic_order": "none", "dimensions_of_bonding": 3, "is_polar": false, "nearest_neighbours_Å": {"Pd–Ag": 2.72, "Ag–Ag": 2.82, "Sr–Ag": 3.26}, "neighbours": {"Sr": "12 Ag (4 at 3.26 and 8 at 3.43 Å) and 8 Pd at 3.57 Å", "Pd": "8 Ag (4 at 2.72 and 4 at 2.86 Å), 2 Pd at 2.73 Å and 2 Sr at 3.57 Å [icosahedron]", "Ag1": "9 Ag (5 at 2.82 to 2.97 and 4 at 3.38 Å), 4 Pd at 2.86 Å and 1 Sr at 3.26 Å", "Ag2": "4 Pd at 2.72 Å, 6 Ag (4 at 2.95 and 2 at 2.97 Å) and 2 Sr at 3.43 Å [distorted icosahedron]"}, "lowest_mixture_of_other_formulas": [{"formula": "PdAg5", "space_group": "Cmmm", "share_of_atoms": 0.538, "formation_energy_eV_per_atom": -0.052, "structure_is_from": "Alexandria"}, {"formula": "Sr3Pd7Ag2", "space_group": "R-3m", "share_of_atoms": 0.308, "formation_energy_eV_per_atom": -0.537, "structure_is_from": "Alexandria"}, {"formula": "PdAg3", "space_group": "P4/mmm", "share_of_atoms": 0.154, "formation_energy_eV_per_atom": -0.075, "structure_is_by_analogy": true}], "energy_above_that_mixture_meV_per_atom": 20}, "structure": {"cell": {"a": 9.345, "c": 5.459}, "sites": [["Sr", "2a", 0, 0, 0], ["Pd", "8f", 0.25, 0.25, 0.25], ["Ag", "8i", 0.3494, 0, 0], ["Ag", "8j", 0.2769, 0.5, 0]], "relaxed_in": "r²SCAN", "before_relaxation": {"source": "a calculated one from the Alexandria database", "space_group": "I4/mmm", "cell": {"a": 9.415, "c": 5.566}, "sites": [["Sr", "2a", 0, 0, 0], ["Pd", "8f", 0.25, 0.25, 0.25], ["Ag", "8i", 0.3483, 0, 0], ["Ag", "8j", 0.2774, 0.5, 0]]}}, "notes_on_the_results": {"notes": ["The relaxed crystal is itself among the listed phases, one from Alexandria.", "No lower state came from starting with parallel spins."]}, "run_times": {"relaxation_and_ground_state": ["The learned potential PET-MAD, first guess at the structure, which DFT may not use (13 atoms): 14 s on 4 vCPUs (Intel Xeon).", "r²SCAN single point, 5 runs (13 atoms): from 12 s (45 k-points, spin-polarised) to 26 s (360 k-points) on 4 vCPUs (AMD EPYC), summing to 90 s.", "r²SCAN relaxation (13 atoms, 160 k-points, 5 steps): 11 s on 16 vCPUs (AMD EPYC).", "r²SCAN single point with band energies (13 atoms, 180 k-points, bands at 94 k-points): 13 s on 16 vCPUs (AMD EPYC).", "Together these used 13 vCPU-minutes."]}}